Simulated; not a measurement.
{"formula": "C14H12CdN6O6", "space_group": "P2_1/c", "property": "effective masses", "method": {"name": "r²SCAN+rVV10 without spin–orbit coupling or phonons, as the bare bands' conductivity masses, averaged over each edge's carriers at 300 K", "program": "The DFT code and BoltzTraP2 26.3.1"}, "notes": ["A carrier's mass is the harmonic mean over directions.", "The distance to the next band is the least at one k-point, among the states within 0.1 eV of the edge.", "Values are capped at 50 mₑ. A heavier mass is only rough, and the interpolation's noise can make it far too light.", "Coordinates of k are in the reciprocal axes of the conventional cell.", "The remaining notes are on the crystal's structure and ground state.", "In a crystal of molecules, the gap in r²SCAN+rVV10 was typically 35 to 45% narrower than by G₀W₀ in our tests."], "values": {"electron_mass_mₑ": 4.1, "electron_masses_by_direction_mₑ": {"along b": 1.7, "at 5° from [101]": 10, "at 7° from [10−1]": 33}, "electron_density_of_states_mass_mₑ": 8.9, "effective_density_of_conduction_states_at_300_K_per_cm3": 6.7e+20, "conduction_bottom_at": "zone-boundary point k = (0.5, 0.5, −0.5)", "distance_to_the_next_conduction_band_eV": 0.0, "hole_mass_mₑ": 8.4, "hole_masses_by_direction_mₑ": {"along a": 4.0, "along b": 9.6, "normal to the ab plane": "over 50"}, "hole_density_of_states_mass_mₑ": 11, "effective_density_of_valence_states_at_300_K_per_cm3": 8.8e+20, "valence_top_at": "zone-boundary point k = (0, 0.5, 0.5)", "distance_to_the_next_valence_band_eV": 0.0}, "structure": {"cell": {"a": 13.205, "b": 5.244, "c": 10.673, "beta": 99.74}, "sites": [["Cd", "2a", 0, 0, 0], ["C", "4e", 0.1972, 0.2441, 0.9445], ["C", "4e", 0.2026, 0.7019, 0.1588], ["C", "4e", 0.235, 0.0443, 0.0363], ["C", "4e", 0.3071, 0.6607, 0.2015], ["C", "4e", 0.3407, 0.0205, 0.0782], ["C", "4e", 0.3771, 0.677, 0.6613], ["C", "4e", 0.4096, 0.2085, 0.0381], ["O", "4e", -0.0142, 0.225, 0.6671], ["O", "4e", 0.0989, 0.231, 0.404], ["O", "4e", 0.4973, 0.7231, 0.4165], ["N", "4e", 0.1672, 0.6126, 0.5784], ["N", "4e", 0.2615, 0.1011, 0.4019], ["N", "4e", 0.3637, 0.1262, 0.4486], ["H", "4e", 0.0493, 0.5608, 0.8546], ["H", "4e", 0.0339, 0.2074, 0.747], ["H", "4e", 0.1452, 0.5825, 0.1913], ["H", "4e", 0.332, 0.5066, 0.2671], ["H", "4e", 0.4091, -0.02, 0.4248], ["H", "4e", 0.4589, 0.6976, 0.6939]], "relaxed_in": "r²SCAN+rVV10", "starting_structure": "a measured one from the Crystallography Open Database"}, "ground_state": {"method": "r²SCAN+rVV10", "program": "dft", "energy_above_hull_meV_per_atom": 206, "magnetic_order": "none"}, "notes_on_the_results": {"notes": ["The conduction band comes within 0.02 eV of its bottom at a point near k = (0, 0.43, 0) too.", "Two bands meet at the conduction bottom, to within 5 meV.", "The valence band comes within 0.02 eV of its top at a point near k = (0, 0.43, 0) too.", "Holes, whose edge lies at the zone-boundary point k = (0, 0.5, 0.5): 3.96 mₑ along a, 9.63 along b and 400 normal to the ab plane, with a harmonic mean of 8.37. Their band comes within 0.02 eV of that edge at a point near k = (0, 0.43, 0), where the gap counts as direct. Their density-of-states mass, with all bands and valleys, is 10.7 mₑ. Two bands meet at the edge, to within 5 meV."], "on_the_method": {"known_error": "We have no test on crystals of molecules or on bands as narrow as its electrons' and holes', whose masses depend strongly on the functional, and whose real carriers often hop as small polarons."}}, "run_times": {"this_property": ["r²SCAN+rVV10 single point with band energies, 6 runs (78 atoms, 16 k-points): from 14 s (bands at 1 k-point) to 97 s (bands at 320 k-points) on 16 vCPUs (Intel Xeon), summing to 5.6 min.", "BoltzTraP2, band interpolation and Boltzmann transport (78 atoms, 10 bands, 385 irreducible k-points): 4 s on 4 vCPUs (Intel Xeon).", "Together these used 90 vCPU-minutes."]}}